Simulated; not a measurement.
{"material": "ZrNi on 6H-SiC(0001)", "family": "contacts to silicon carbide", "design": {"semiconductor": "6H-SiC", "face": "(0001)", "contact": "ZrNi"}, "name": "ZrNi on 6H-SiC(0001)", "semiconductor": "6H-SiC", "semiconductor_face": "(0001)", "contact": "ZrNi", "contact_structure": "relaxed from COD 2310219", "contact_space_group": "Cmcm", "spin": "none, so any magnetic order is left out", "terminating_element": null, "segregated_element": null, "method": "Periodic cells of alternating semiconductor and contact, each with two interfaces and its own orientation of the contact, which takes the strain. The learned potential PET-MAD chose each cell's endings and arrangement. Our DFT code then relaxed all but the semiconductor's middle in r²SCAN (PAW, 480 eV). A barrier joins r²SCAN's Fermi level to the bulk's HSE06 band edges through the electrostatic potential in that middle, with spin–orbit coupling in the valence edge. It is the named face's, and the interface energy is the mean of that face's and the opposite one's. The interface energy is against the bulk semiconductor and the strained contact, whose strain energy is the learned potential's, at the chemical potentials given, which are in the middle of any range that is left free, and against the pure element for any added atoms. That with no reservoir has each cell at the potentials that favour it least, of those that the two crystals allow. A relaxation has settled once its forces are under 0.12 eV/Å and the next step promises under 0.03 eV, or once they are under 0.35 eV/Å and two steps have gained under 0.03 eV.", "check_against_measurements": {"summary": "This method failed its comparison with measurements on such contacts. Against 8 published barriers of cleanly laid or reacted contacts on bare 6H-SiC, it was 0.39 eV off (root mean square), and 0.18 eV too high on average. Seven more, on oxygen-covered 3C-SiC, were 0.71 eV too low. Over all 15, the difference between two contacts was 0.51 eV off, which is worse than the 0.41 eV of predicting none, and had the right sign in only 12 of 23 pairs that differ by 0.2 eV or more. Most compounds, and interface energies, are unchecked. The calculated gaps are 0.11 to 0.14 eV under the measured ones in Hara's thesis (Kyoto University). So these values are this method's, and aren't known to be a real contact's.", "properties": {}}, "notes": ["on this polar face the barrier is rough, as the potential's slope in the semiconductor's middle is followed in a straight line to the face", "every interface is clean and at 0 K; the search lets the outer 3 to 4 Å of each crystal mix, which for a reactive metal can take up most or all of the contact, as that may be only 11 Å thick", "the search is short and can miss the lowest arrangement, and the barriers have no image lowering or band bending", "the k-mesh is shifted to leave out the zone's centre, so states at a band's very edge aren't sampled; a negative barrier means that the Fermi level lies in the band, and its size is rough", "VASP supplied the band edges' small steps from the k-mesh to the true extrema, and the spin–orbit shift", "the search could add or remove outer atoms, so the element that meets the contact needn't be the one that usually ends this face"], "electron_barrier_eV": 0.78, "hole_barrier_eV": 2.13, "hse06_band_gap_eV": 2.91, "interface_energy_J_per_m2": 1.23, "interface_energy_with_no_reservoir_J_per_m2": 1.54, "values_are": "means over the cells", "cells_without_a_result": 0, "barrier_standard_error_eV": 0.14, "barrier_standard_error_is": "from the 0.27 eV by which such a contact's cells usually scatter", "chemical_potentials_against_the_elements_eV": {"Si": -0.36, "C": -0.36, "Zr": -0.46, "Ni": -0.46}, "cells": [{"contact_face": "(111)", "contact_strains_percent": [6.2, 0.6], "area_angstrom2": 57.4, "formula": "C56Ni23Si62Zr24", "electron_barrier_eV": 0.88, "hole_barrier_eV": 2.03, "interface_energy_J_per_m2": 1.04, "rough_electron_barrier_at_the_opposite_face_eV": 1.87, "k_mesh": [6, 4, 1], "largest_force_eV_per_angstrom": 0.058, "relaxation_settled": true, "thickest_mixed_layer_angstrom": 0.9, "contact_atoms": 47, "contact_atoms_over_3.6_angstrom_from_the_semiconductors": 28, "structure_from_the_learned_potential": {"lattice_angstrom": [[0.0, 5.329, 0.0], [-10.768, -2.664, 0.0], [-4.217, 0.74, 35.845]], "species": ["Ni", "Ni", "Zr", "Zr", "Zr", "Zr", "Ni", "Ni", "Zr", "Zr", "Ni", "Ni", "Ni", "Ni", "Zr", "Zr", "Si", "Si", "Si", "Si", "Si", "C", "C", "C", "C", "C", "C", "C", "Si", "Si", "Si", "Si", "Si", "Si", "Si", "C", "C", "C", "C", "C", "C", "C", "Si", "Si", "Si", "Si", "Si", "Si", "Si", "C", "C", "C", "C", "C", "C", "C", "Si", "Si", "Si", "Si", "Si", "Si", "Si", "C", "C", "C", "C", "C", "C", "C", "Si", "Si", "Si", "Si", "Si", "Si", "Si", "C", "C", "C", "C", "C", "C", "C", "Si", "Si", "Si", "Si", "Si", "Si", "Si", "C", "C", "C", "C", "C", "C", "C", "Si", "Si", "Si", "Si", "Si", "Si", "Si", "C", "C", "C", "C", "C", "C", "C", "Si", "Si", "Si", "Si", "Si", "Si", "Si", "C", "C", "C", "C", "C", "C", "C", "Si", "Si", "Si", "Si", "Si", "Si", "Si", "Ni", "Ni", "Zr", "Zr", "Zr", "Ni", "Si", "Zr", "Ni", "Ni", "Zr", "Zr", "Zr", "Zr", "Ni", "Ni", "Ni", "Ni", "Zr", "Zr", "Zr", "Zr", "Ni", "Ni", "Ni", "Ni", "Zr", "Zr", "Zr", "Zr", "Ni", "Ni"], "cartesian_positions_angstrom": [[-10.137, -0.113, -14.352], [-4.795, 1.034, -14.207], [-5.336, 3.64, -13.692], [-10.746, -2.611, -13.798], [-7.426, 0.968, -13.57], [-2.222, 2.54, -13.579], [-2.578, -0.192, -13.054], [-8.224, -1.661, -13.015], [-10.018, 0.273, -11.965], [-4.56, 0.711, -11.699], [-3.53, 3.407, -11.429], [-9.928, -2.296, -11.183], [-7.642, 1.838, -11.191], [-1.589, 1.634, -11.182], [-7.537, -0.893, -10.331], [-1.551, 4.515, -10.294], [-3.277, 1.888, -9.701], [-5.989, 2.039, -9.705], [-4.791, -1.112, -9.698], [-9.297, 1.524, -9.682], [-10.671, -0.803, -9.668], [-1.544, 4.449, -7.943], [-7.688, -0.892, -7.945], [-3.092, 1.799, -7.835], [-6.143, 1.779, -7.836], [-9.235, 1.751, -7.832], [-4.61, -0.892, -7.826], [-10.763, -0.89, -7.818], [-7.692, 2.691, -7.272], [-3.056, -0.007, -7.268], [-6.179, -0.012, -7.268], [-1.542, 2.707, -7.258], [-0.032, 5.304, -7.253], [-9.186, -0.033, -7.228], [-4.622, 2.67, -7.178], [-9.224, -0.007, -5.337], [-6.158, -0.001, -5.354], [-7.695, 2.666, -5.358], [-3.074, 0.003, -5.356], [-4.616, 2.666, -5.311], [-0.005, -0.005, -5.351], [-1.539, 2.669, -5.354], [-0.001, 1.774, -4.726], [-7.688, -0.893, -4.721], [-9.23, 1.775, -4.727], [-4.616, -0.878, -4.721], [-6.162, 1.773, -4.721], [-1.541, 4.442, -4.724], [-3.072, 1.775, -4.719], [0.0, 1.776, -2.831], [-7.692, -0.888, -2.831], [-9.23, 1.776, -2.831], [-4.615, -0.888, -2.831], [-6.153, 1.776, -2.831], [-1.538, 4.441, -2.831], [-3.077, 1.776, -2.831], [-1.538, 0.888, -2.204], [-9.23, -1.776, -2.204], [0.0, 3.553, -2.204], [-6.153, 3.553, -2.204], [-7.692, 0.888, -2.204], [-3.077, 3.553, -2.204], [-4.615, 0.888, -2.204], [-1.538, 0.888, -0.317], [-9.23, -1.776, -0.317], [0.0, 3.553, -0.317], [-6.153, 3.553, -0.317], [-7.692, 0.888, -0.317], [-3.077, 3.553, -0.317], [-4.615, 0.888, -0.317], [-9.23, 0.0, 0.314], [-6.153, 0.0, 0.314], [-7.692, 2.664, 0.314], [-3.077, 0.0, 0.314], [-4.615, 2.664, 0.314], [0.0, 0.0, 0.314], [-1.538, 2.664, 0.314], [-9.23, 0.0, 2.206], [-6.153, 0.0, 2.206], [-7.692, 2.664, 2.206], [-3.077, 0.0, 2.206], [-4.615, 2.664, 2.206], [0.0, 0.0, 2.206], [-1.538, 2.664, 2.206], [-1.538, 0.888, 2.831], [-9.23, -1.776, 2.831], [0.0, 3.553, 2.831], [-6.153, 3.553, 2.831], [-7.692, 0.888, 2.831], [-3.077, 3.553, 2.831], [-4.615, 0.888, 2.831], [-1.534, 0.895, 4.72], [-9.233, -1.782, 4.733], [0.001, 3.557, 4.725], [-6.16, 3.55, 4.725], [-7.692, 0.879, 4.728], [-3.075, 3.558, 4.713], [-4.614, 0.894, 4.719], [0.0, 1.786, 5.351], [-7.698, -0.898, 5.362], [-9.225, 1.767, 5.355], [-4.616, -0.886, 5.329], [-6.157, 1.772, 5.349], [-1.54, 4.448, 5.342], [-3.071, 1.784, 5.337], [-4.618, -0.889, 7.204], [-3.067, 1.794, 7.223], [-1.542, 4.463, 7.232], [-6.154, 1.759, 7.244], [-0.004, 1.799, 7.252], [-9.217, 1.762, 7.262], [-7.702, -0.911, 7.276], [-4.61, 2.67, 7.832], [-10.756, -2.649, 7.835], [-6.145, -0.028, 7.855], [-3.102, 0.019, 7.841], [-1.547, 2.699, 7.873], [-7.68, 2.635, 7.904], [-9.235, -0.008, 7.907], [-4.599, 2.658, 9.703], [-6.132, -0.081, 9.725], [-10.729, -2.623, 9.704], [-3.131, 0.043, 9.725], [-1.55, 2.756, 9.798], [-7.665, 2.596, 9.854], [-9.247, -0.018, 9.866], [-1.544, 4.605, 10.296], [-6.045, 1.673, 10.341], [-7.677, -0.929, 10.396], [-3.081, 1.81, 10.409], [-0.067, 1.78, 10.428], [-9.266, 1.78, 10.466], [-4.592, -0.958, 10.484], [-6.296, -0.078, 11.996], [-1.091, 0.598, 12.251], [-1.689, 3.181, 12.536], [-7.211, 2.53, 12.572], [-9.243, -0.357, 12.772], [-4.495, 3.667, 12.82], [-9.944, 2.218, 12.903], [-3.894, 0.859, 12.993], [-5.708, 2.275, 14.69], [-0.295, 3.597, 14.7], [-6.377, -0.424, 14.661], [-1.006, 0.856, 14.775], [-3.268, 3.357, 15.264], [-8.583, 2.018, 15.332], [-9.161, -0.661, 15.403], [-3.78, 0.705, 15.513], [-5.09, -1.046, 16.912], [-10.449, -2.4, 16.934], [-0.19, 2.916, 17.205], [-5.623, 1.612, 17.238], [-7.877, -1.132, 17.633], [-2.466, 0.134, 17.681], [-3.036, 2.776, 17.787], [-8.415, 1.48, 17.87], [-4.276, 1.283, 19.51], [-9.68, -0.1, 19.618], [-10.246, 2.534, 19.461], [-4.874, 3.932, 19.429], [-7.144, 0.85, 20.142], [-1.699, 2.248, 20.079], [-2.321, -0.339, 20.175], [-7.754, -1.832, 20.096]]}, "structure_relaxed_in_r2scan": {"lattice_angstrom": [[0.0, 5.329, 0.0], [-10.768, -2.664, 0.0], [-4.128, 0.646, 35.81]], "species": ["Ni", "Ni", "Zr", "Zr", "Zr", "Zr", "Ni", "Ni", "Zr", "Zr", "Ni", "Ni", "Ni", "Ni", "Zr", "Zr", "Si", "Si", "Si", "Si", "Si", "C", "C", "C", "C", "C", "C", "C", "Si", "Si", "Si", "Si", "Si", "Si", "Si", "C", "C", "C", "C", "C", "C", "C", "Si", "Si", "Si", "Si", "Si", "Si", "Si", "C", "C", "C", "C", "C", "C", "C", "Si", "Si", "Si", "Si", "Si", "Si", "Si", "C", "C", "C", "C", "C", "C", "C", "Si", "Si", "Si", "Si", "Si", "Si", "Si", "C", "C", "C", "C", "C", "C", "C", "Si", "Si", "Si", "Si", "Si", "Si", "Si", "C", "C", "C", "C", "C", "C", "C", "Si", "Si", "Si", "Si", "Si", "Si", "Si", "C", "C", "C", "C", "C", "C", "C", "Si", "Si", "Si", "Si", "Si", "Si", "Si", "C", "C", "C", "C", "C", "C", "C", "Si", "Si", "Si", "Si", "Si", "Si", "Si", "Ni", "Ni", "Zr", "Zr", "Zr", "Ni", "Si", "Zr", "Ni", "Ni", "Zr", "Zr", "Zr", "Zr", "Ni", "Ni", "Ni", "Ni", "Zr", "Zr", "Zr", "Zr", "Ni", "Ni", "Ni", "Ni", "Zr", "Zr", "Zr", "Zr", "Ni", "Ni"], "cartesian_positions_angstrom": [[-10.156, -0.066, -14.343], [-4.798, 1.042, -14.209], [-5.304, 3.649, -13.704], [-10.749, -2.577, -13.755], [-7.408, 0.914, -13.567], [-2.233, 2.536, -13.582], [-2.583, -0.198, -13.072], [-8.222, -1.72, -13.092], [-10.024, 0.298, -11.953], [-4.56, 0.762, -11.687], [-3.558, 3.41, -11.412], [-9.894, -2.253, -11.201], [-7.656, 1.842, -11.21], [-1.569, 1.619, -11.21], [-7.509, -0.938, -10.35], [-1.576, 4.51, -10.307], [-3.219, 1.842, -9.688], [-6.019, 2.011, -9.685], [-4.795, -1.061, -9.687], [-9.291, 1.573, -9.679], [-10.668, -0.788, -9.667], [-1.542, 4.447, -7.948], [-7.687, -0.891, -7.947], [-3.094, 1.798, -7.833], [-6.138, 1.773, -7.828], [-9.232, 1.75, -7.835], [-4.611, -0.903, -7.825], [-10.763, -0.889, -7.826], [-7.688, 2.689, -7.271], [-3.057, -0.011, -7.267], [-6.177, -0.018, -7.258], [-1.541, 2.702, -7.259], [-0.026, 5.305, -7.26], [-9.191, -0.03, -7.232], [-4.621, 2.666, -7.172], [-9.223, -0.009, -5.337], [-6.157, -0.003, -5.347], [-7.694, 2.666, -5.356], [-3.073, 0.001, -5.353], [-4.616, 2.664, -5.307], [-0.003, -0.006, -5.353], [-1.538, 2.668, -5.351], [0.001, 1.773, -4.729], [-7.689, -0.893, -4.72], [-9.229, 1.773, -4.729], [-4.615, -0.881, -4.72], [-6.162, 1.772, -4.721], [-1.539, 4.441, -4.724], [-3.07, 1.774, -4.72], [0.0, 1.776, -2.831], [-7.692, -0.888, -2.831], [-9.23, 1.776, -2.831], [-4.615, -0.888, -2.831], [-6.153, 1.776, -2.831], [-1.538, 4.441, -2.831], [-3.077, 1.776, -2.831], [-1.538, 0.888, -2.204], [-9.23, -1.776, -2.204], [0.0, 3.553, -2.204], [-6.153, 3.553, -2.204], [-7.692, 0.888, -2.204], [-3.077, 3.553, -2.204], [-4.615, 0.888, -2.204], [-1.538, 0.888, -0.317], [-9.23, -1.776, -0.317], [0.0, 3.553, -0.317], [-6.153, 3.553, -0.317], [-7.692, 0.888, -0.317], [-3.077, 3.553, -0.317], [-4.615, 0.888, -0.317], [-9.23, 0.0, 0.314], [-6.153, 0.0, 0.314], [-7.692, 2.664, 0.314], [-3.077, 0.0, 0.314], [-4.615, 2.664, 0.314], [0.0, 0.0, 0.314], [-1.538, 2.664, 0.314], [-9.23, 0.0, 2.206], [-6.153, 0.0, 2.206], [-7.692, 2.664, 2.206], [-3.077, 0.0, 2.206], [-4.615, 2.664, 2.206], [0.0, 0.0, 2.206], [-1.538, 2.664, 2.206], [-1.538, 0.888, 2.831], [-9.23, -1.776, 2.831], [0.0, 3.553, 2.831], [-6.153, 3.553, 2.831], [-7.692, 0.888, 2.831], [-3.077, 3.553, 2.831], [-4.615, 0.888, 2.831], [-1.536, 0.895, 4.722], [-9.235, -1.777, 4.734], [0.001, 3.559, 4.728], [-6.159, 3.553, 4.723], [-7.693, 0.883, 4.728], [-3.075, 3.559, 4.714], [-4.614, 0.895, 4.72], [-0.003, 1.788, 5.353], [-7.699, -0.894, 5.358], [-9.225, 1.773, 5.357], [-4.616, -0.884, 5.329], [-6.157, 1.776, 5.346], [-1.54, 4.449, 5.344], [-3.072, 1.786, 5.339], [-4.617, -0.885, 7.204], [-3.069, 1.796, 7.227], [-1.543, 4.464, 7.237], [-6.156, 1.769, 7.239], [-0.009, 1.8, 7.256], [-9.221, 1.77, 7.267], [-7.703, -0.903, 7.268], [-4.611, 2.674, 7.84], [-10.762, -2.645, 7.85], [-6.146, -0.02, 7.846], [-3.102, 0.022, 7.846], [-1.551, 2.7, 7.884], [-7.679, 2.646, 7.905], [-9.237, -0.005, 7.907], [-4.603, 2.66, 9.711], [-6.134, -0.066, 9.714], [-10.737, -2.625, 9.722], [-3.125, 0.038, 9.726], [-1.558, 2.748, 9.813], [-7.661, 2.616, 9.852], [-9.248, -0.007, 9.854], [-1.556, 4.599, 10.334], [-6.052, 1.681, 10.346], [-7.68, -0.906, 10.405], [-3.094, 1.804, 10.434], [-0.064, 1.788, 10.438], [-9.255, 1.786, 10.478], [-4.597, -0.941, 10.482], [-6.278, -0.048, 12.015], [-1.115, 0.545, 12.3], [-1.616, 3.104, 12.543], [-7.277, 2.573, 12.566], [-9.255, -0.313, 12.753], [-4.558, 3.631, 12.787], [-9.952, 2.246, 12.932], [-3.93, 0.918, 13.013], [-5.775, 2.283, 14.72], [-0.329, 3.625, 14.74], [-6.384, -0.411, 14.636], [-1.025, 0.88, 14.829], [-3.313, 3.373, 15.192], [-8.581, 1.951, 15.325], [-9.192, -0.718, 15.397], [-3.8, 0.732, 15.539], [-5.078, -1.068, 16.908], [-10.435, -2.429, 16.94], [-0.163, 2.897, 17.207], [-5.61, 1.573, 17.246], [-7.852, -1.152, 17.59], [-2.462, 0.054, 17.688], [-3.047, 2.673, 17.701], [-8.403, 1.46, 17.885], [-4.237, 1.232, 19.504], [-9.647, -0.144, 19.6], [-10.221, 2.515, 19.457], [-4.83, 3.886, 19.432], [-7.079, 0.774, 20.107], [-1.67, 2.229, 20.012], [-2.254, -0.338, 20.22], [-7.712, -1.912, 20.037]]}}, {"contact_face": "(130)", "contact_strains_percent": [0.8, 0.5], "area_angstrom2": 57.4, "formula": "C64Ni20Si70Zr20", "electron_barrier_eV": 0.76, "hole_barrier_eV": 2.15, "interface_energy_J_per_m2": 1.29, "rough_electron_barrier_at_the_opposite_face_eV": 1.23, "k_mesh": [4, 4, 1], "largest_force_eV_per_angstrom": 0.057, "relaxation_settled": true, "thickest_mixed_layer_angstrom": 0.3, "contact_atoms": 40, "contact_atoms_over_3.6_angstrom_from_the_semiconductors": 23, "structure_from_the_learned_potential": {"lattice_angstrom": [[-1.538, 7.993, 0.0], [-6.153, -5.329, 0.0], [2.039, -1.407, 36.139]], "species": ["Ni", "Ni", "Zr", "Zr", "Zr", "Zr", "Ni", "Ni", "Ni", "Si", "Si", "Si", "Si", "Si", "Si", "Si", "C", "C", "C", "C", "C", "C", "C", "Si", "Si", "Si", "Si", "Si", "Si", "Si", "C", "C", "C", "C", "C", "C", "C", "Si", "Si", "Si", "Si", "Si", "Si", "Si", "C", "C", "C", "C", "C", "C", "C", "Si", "Si", "Si", "Si", "Si", "Si", "Si", "C", "C", "C", "C", "C", "C", "C", "Si", "Si", "Si", "Si", "Si", "Si", "Si", "C", "C", "C", "C", "C", "C", "C", "Si", "Si", "Si", "Si", "Si", "Si", "Si", "C", "C", "C", "C", "C", "C", "C", "Si", "Si", "Si", "Si", "Si", "Si", "Si", "C", "C", "C", "C", "C", "C", "C", "Si", "Si", "Si", "Si", "Si", "Si", "Si", "C", "C", "C", "C", "C", "C", "C", "Si", "Si", "Si", "Si", "Si", "Si", "Si", "C", "C", "C", "C", "C", "C", "C", "Si", "Si", "Si", "Si", "Si", "Si", "Si", "Ni", "C", "Ni", "Zr", "Zr", "Zr", "Zr", "Ni", "Ni", "Ni", "Zr", "Zr", "Zr", "Zr", "Ni", "Ni", "Ni", "Ni", "Zr", "Zr", "Zr", "Zr", "Ni", "Ni", "Ni", "Ni", "Zr", "Zr", "Zr", "Zr", "Ni", "Ni"], "cartesian_positions_angstrom": [[-4.082, 0.469, -15.04], [-4.563, 4.491, -14.616], [-6.494, -0.052, -14.544], [-5.797, -4.049, -14.484], [-2.571, 2.477, -14.264], [-1.982, -0.898, -14.24], [-4.55, -1.691, -13.474], [-5.335, 2.259, -13.462], [-2.412, 4.915, -13.161], [-4.222, 0.531, -12.52], [-6.555, -1.931, -12.403], [-1.351, 6.788, -12.397], [-1.48, 0.918, -12.23], [-6.003, 4.002, -12.168], [-2.835, -2.17, -12.107], [-3.663, 3.417, -12.103], [-4.554, 0.817, -10.504], [-1.504, 6.305, -10.479], [-6.226, -1.797, -10.469], [-1.53, 0.893, -10.35], [-6.164, 3.623, -10.31], [-3.158, 3.509, -10.294], [-3.022, -1.81, -10.283], [-1.577, 4.47, -9.856], [-6.1, 1.784, -9.838], [-4.627, -0.925, -9.832], [-3.09, 1.733, -9.744], [-1.502, -0.878, -9.741], [-6.176, -3.529, -9.726], [-4.628, 4.439, -9.624], [-1.551, 4.458, -7.929], [-6.131, 1.775, -7.918], [-4.628, -0.902, -7.913], [-1.521, -0.887, -7.862], [-3.085, 1.756, -7.863], [-6.163, -3.54, -7.855], [-4.62, 4.439, -7.783], [-6.157, -0.001, -7.273], [-1.551, 2.676, -7.25], [-7.675, 2.665, -7.246], [-3.082, -0.016, -7.244], [-3.067, 5.334, -7.221], [-4.614, 2.649, -7.216], [-4.628, -2.656, -7.214], [-4.621, -2.659, -5.331], [-6.156, -0.001, -5.365], [-3.079, -0.008, -5.349], [-4.618, 2.657, -5.332], [0.006, 0.001, -5.35], [-1.545, 2.67, -5.352], [-3.071, 5.33, -5.335], [-6.158, -3.551, -4.72], [-1.536, 4.442, -4.719], [-4.619, -0.885, -4.718], [-6.155, 1.772, -4.718], [-1.535, -0.887, -4.72], [-3.077, 1.772, -4.72], [-4.616, 4.44, -4.717], [-6.153, -3.553, -2.831], [-1.538, 4.441, -2.831], [-4.615, -0.888, -2.831], [-6.153, 1.776, -2.831], [-1.538, -0.888, -2.831], [-3.077, 1.776, -2.831], [-4.615, 4.441, -2.831], [-1.538, 0.888, -2.204], [-3.077, 3.553, -2.204], [-6.153, -1.776, -2.204], [-1.538, 6.217, -2.204], [-3.077, -1.776, -2.204], [-4.615, 0.888, -2.204], [-6.153, 3.553, -2.204], [-1.538, 0.888, -0.317], [-3.077, 3.553, -0.317], [-6.153, -1.776, -0.317], [-1.538, 6.217, -0.317], [-3.077, -1.776, -0.317], [-4.615, 0.888, -0.317], [-6.153, 3.553, -0.317], [-4.615, -2.664, 0.314], [-6.153, 0.0, 0.314], [-3.077, 0.0, 0.314], [-4.615, 2.664, 0.314], [0.0, 0.0, 0.314], [-1.538, 2.664, 0.314], [-3.077, 5.329, 0.314], [-4.615, -2.664, 2.206], [-6.153, 0.0, 2.206], [-3.077, 0.0, 2.206], [-4.615, 2.664, 2.206], [0.0, 0.0, 2.206], [-1.538, 2.664, 2.206], [-3.077, 5.329, 2.206], [-1.538, 0.888, 2.831], [-3.077, 3.553, 2.831], [-6.153, -1.776, 2.831], [-1.538, 6.217, 2.831], [-3.077, -1.776, 2.831], [-4.615, 0.888, 2.831], [-6.153, 3.553, 2.831], [-1.539, 0.884, 4.726], [-3.073, 3.549, 4.721], [-6.154, -1.775, 4.73], [-1.544, 6.22, 4.729], [-3.073, -1.772, 4.722], [-4.614, 0.896, 4.722], [-6.154, 3.556, 4.72], [-6.157, -3.558, 5.346], [-1.543, 4.442, 5.35], [-4.61, -0.879, 5.336], [-6.158, 1.781, 5.341], [-1.541, -0.887, 5.364], [-3.072, 1.774, 5.352], [-4.609, 4.442, 5.332], [-4.61, 4.44, 7.216], [-4.606, -0.875, 7.221], [-6.156, 1.778, 7.233], [-6.157, -3.567, 7.243], [-1.548, 4.446, 7.252], [-3.064, 1.778, 7.258], [-1.546, -0.885, 7.285], [-4.612, -2.657, 7.802], [-4.614, 2.666, 7.834], [-6.146, -0.002, 7.841], [-1.521, 2.673, 7.879], [-3.097, 5.326, 7.887], [-7.683, 2.649, 7.895], [-3.09, 0.011, 7.909], [-4.622, -2.653, 9.652], [-4.614, 2.665, 9.702], [-6.138, -0.027, 9.719], [-1.499, 2.689, 9.799], [-3.147, 5.328, 9.82], [-7.665, 2.611, 9.834], [-3.121, 0.023, 9.862], [-6.078, -3.575, 10.364], [-4.733, 4.411, 10.362], [-1.549, 4.514, 10.378], [-3.058, 1.858, 10.389], [-6.067, 1.684, 10.406], [-1.577, -0.881, 10.445], [-4.672, -0.958, 10.454], [-4.613, 2.653, 11.982], [-4.782, -1.211, 12.326], [-4.495, -3.285, 12.439], [-7.608, 2.55, 12.501], [-0.918, 3.071, 12.498], [-3.346, 5.193, 12.605], [-3.127, 0.43, 12.718], [-5.927, 0.465, 12.821], [-2.786, 3.012, 14.196], [-1.721, -0.919, 14.466], [-5.254, 2.664, 14.527], [-4.484, -1.618, 14.574], [-1.312, 5.353, 14.993], [-0.768, 1.414, 15.149], [-3.406, 0.812, 15.389], [-4.04, 4.865, 15.399], [-6.384, -1.804, 16.624], [-7.251, 2.186, 16.528], [-2.234, -1.02, 17.029], [-2.957, 3.036, 16.923], [-5.262, 0.474, 17.302], [-4.518, -3.51, 17.334], [-1.055, 1.337, 17.8], [-1.801, 5.265, 17.73], [-4.077, -1.359, 18.951], [-4.945, 2.623, 18.797], [-1.466, 7.412, 19.209], [-0.679, 3.463, 19.394], [-3.034, 1.082, 19.715], [-3.75, 4.761, 19.721], [-4.897, -3.62, 19.91], [-5.657, 0.441, 19.916]]}, "structure_relaxed_in_r2scan": {"lattice_angstrom": [[-1.538, 7.993, 0.0], [-6.153, -5.329, 0.0], [1.97, -1.444, 36.092]], "species": ["Ni", "Ni", "Zr", "Zr", "Zr", "Zr", "Ni", "Ni", "Ni", "Si", "Si", "Si", "Si", "Si", "Si", "Si", "C", "C", "C", "C", "C", "C", "C", "Si", "Si", "Si", "Si", "Si", "Si", "Si", "C", "C", "C", "C", "C", "C", "C", "Si", "Si", "Si", "Si", "Si", "Si", "Si", "C", "C", "C", "C", "C", "C", "C", "Si", "Si", "Si", "Si", "Si", "Si", "Si", "C", "C", "C", "C", "C", "C", "C", "Si", "Si", "Si", "Si", "Si", "Si", "Si", "C", "C", "C", "C", "C", "C", "C", "Si", "Si", "Si", "Si", "Si", "Si", "Si", "C", "C", "C", "C", "C", "C", "C", "Si", "Si", "Si", "Si", "Si", "Si", "Si", "C", "C", "C", "C", "C", "C", "C", "Si", "Si", "Si", "Si", "Si", "Si", "Si", "C", "C", "C", "C", "C", "C", "C", "Si", "Si", "Si", "Si", "Si", "Si", "Si", "C", "C", "C", "C", "C", "C", "C", "Si", "Si", "Si", "Si", "Si", "Si", "Si", "Ni", "C", "Ni", "Zr", "Zr", "Zr", "Zr", "Ni", "Ni", "Ni", "Zr", "Zr", "Zr", "Zr", "Ni", "Ni", "Ni", "Ni", "Zr", "Zr", "Zr", "Zr", "Ni", "Ni", "Ni", "Ni", "Zr", "Zr", "Zr", "Zr", "Ni", "Ni"], "cartesian_positions_angstrom": [[-4.068, 0.476, -15.038], [-4.563, 4.508, -14.64], [-6.449, -0.026, -14.504], [-5.787, -4.021, -14.465], [-2.593, 2.46, -14.242], [-1.991, -0.89, -14.23], [-4.569, -1.674, -13.462], [-5.345, 2.254, -13.431], [-2.439, 4.906, -13.224], [-4.269, 0.522, -12.491], [-6.574, -1.908, -12.393], [-1.372, 6.706, -12.362], [-1.456, 0.913, -12.249], [-6.005, 3.995, -12.155], [-2.85, -2.172, -12.115], [-3.656, 3.459, -12.101], [-4.554, 0.82, -10.5], [-1.502, 6.298, -10.457], [-6.229, -1.798, -10.47], [-1.527, 0.891, -10.364], [-6.163, 3.618, -10.308], [-3.156, 3.516, -10.296], [-3.024, -1.814, -10.292], [-1.576, 4.466, -9.84], [-6.1, 1.786, -9.828], [-4.625, -0.925, -9.832], [-3.083, 1.734, -9.753], [-1.506, -0.876, -9.746], [-6.18, -3.534, -9.732], [-4.627, 4.439, -9.623], [-1.549, 4.455, -7.916], [-6.129, 1.775, -7.908], [-4.627, -0.903, -7.91], [-1.523, -0.886, -7.862], [-3.082, 1.757, -7.866], [-6.163, -3.54, -7.854], [-4.62, 4.44, -7.782], [-6.154, -0.002, -7.272], [-1.55, 2.672, -7.25], [-7.677, 2.666, -7.249], [-3.081, -0.014, -7.25], [-3.067, 5.335, -7.225], [-4.611, 2.65, -7.221], [-4.628, -2.658, -7.219], [-4.62, -2.659, -5.332], [-6.155, -0.001, -5.363], [-3.078, -0.008, -5.35], [-4.616, 2.656, -5.334], [0.008, 0.001, -5.35], [-1.544, 2.669, -5.35], [-3.07, 5.33, -5.336], [-6.156, -3.551, -4.722], [-1.536, 4.442, -4.721], [-4.618, -0.886, -4.72], [-6.154, 1.772, -4.72], [-1.535, -0.888, -4.722], [-3.077, 1.772, -4.721], [-4.615, 4.44, -4.72], [-6.153, -3.553, -2.831], [-1.538, 4.441, -2.831], [-4.615, -0.888, -2.831], [-6.153, 1.776, -2.831], [-1.538, -0.888, -2.831], [-3.077, 1.776, -2.831], [-4.615, 4.441, -2.831], [-1.538, 0.888, -2.204], [-3.077, 3.553, -2.204], [-6.153, -1.776, -2.204], [-1.538, 6.217, -2.204], [-3.077, -1.776, -2.204], [-4.615, 0.888, -2.204], [-6.153, 3.553, -2.204], [-1.538, 0.888, -0.317], [-3.077, 3.553, -0.317], [-6.153, -1.776, -0.317], [-1.538, 6.217, -0.317], [-3.077, -1.776, -0.317], [-4.615, 0.888, -0.317], [-6.153, 3.553, -0.317], [-4.615, -2.664, 0.314], [-6.153, 0.0, 0.314], [-3.077, 0.0, 0.314], [-4.615, 2.664, 0.314], [0.0, 0.0, 0.314], [-1.538, 2.664, 0.314], [-3.077, 5.329, 0.314], [-4.615, -2.664, 2.206], [-6.153, 0.0, 2.206], [-3.077, 0.0, 2.206], [-4.615, 2.664, 2.206], [0.0, 0.0, 2.206], [-1.538, 2.664, 2.206], [-3.077, 5.329, 2.206], [-1.538, 0.888, 2.831], [-3.077, 3.553, 2.831], [-6.153, -1.776, 2.831], [-1.538, 6.217, 2.831], [-3.077, -1.776, 2.831], [-4.615, 0.888, 2.831], [-6.153, 3.553, 2.831], [-1.536, 0.884, 4.723], [-3.071, 3.549, 4.718], [-6.152, -1.776, 4.727], [-1.54, 6.219, 4.725], [-3.07, -1.775, 4.719], [-4.611, 0.894, 4.72], [-6.151, 3.555, 4.717], [-6.154, -3.559, 5.346], [-1.541, 4.442, 5.349], [-4.607, -0.882, 5.337], [-6.153, 1.779, 5.341], [-1.537, -0.887, 5.361], [-3.068, 1.774, 5.352], [-4.607, 4.44, 5.332], [-4.606, 4.438, 7.212], [-4.602, -0.881, 7.216], [-6.149, 1.776, 7.228], [-6.15, -3.566, 7.239], [-1.544, 4.447, 7.247], [-3.058, 1.778, 7.253], [-1.539, -0.884, 7.278], [-4.605, -2.661, 7.816], [-4.607, 2.665, 7.837], [-6.139, -0.004, 7.845], [-1.512, 2.674, 7.881], [-3.096, 5.328, 7.882], [-7.675, 2.649, 7.896], [-3.086, 0.008, 7.905], [-4.61, -2.658, 9.664], [-4.598, 2.662, 9.701], [-6.132, -0.03, 9.717], [-1.483, 2.694, 9.79], [-3.142, 5.339, 9.813], [-7.652, 2.611, 9.827], [-3.113, 0.021, 9.839], [-6.063, -3.584, 10.374], [-4.717, 4.407, 10.383], [-1.554, 4.526, 10.362], [-3.035, 1.848, 10.408], [-6.052, 1.684, 10.414], [-1.573, -0.864, 10.447], [-4.663, -0.956, 10.467], [-4.595, 2.664, 12.017], [-4.811, -1.179, 12.338], [-4.442, -3.277, 12.517], [-7.595, 2.543, 12.509], [-0.921, 3.079, 12.463], [-3.306, 5.213, 12.638], [-3.127, 0.468, 12.764], [-6.005, 0.485, 12.805], [-2.766, 3.036, 14.22], [-1.717, -0.911, 14.511], [-5.252, 2.634, 14.513], [-4.469, -1.551, 14.572], [-1.328, 5.351, 15.024], [-0.793, 1.448, 15.126], [-3.382, 0.834, 15.466], [-4.079, 4.859, 15.375], [-6.382, -1.805, 16.617], [-7.302, 2.171, 16.525], [-2.248, -1.093, 17.024], [-3.004, 3.055, 16.922], [-5.275, 0.476, 17.336], [-4.553, -3.538, 17.342], [-1.113, 1.324, 17.752], [-1.775, 5.25, 17.778], [-4.142, -1.399, 18.928], [-4.99, 2.61, 18.82], [-1.504, 7.409, 19.22], [-0.708, 3.421, 19.396], [-3.076, 1.058, 19.69], [-3.789, 4.745, 19.712], [-4.935, -3.643, 19.928], [-5.721, 0.417, 19.922]]}}, {"contact_face": "(110)", "contact_strains_percent": [1.6, 1.1], "area_angstrom2": 65.6, "formula": "C72Ni27Si72Zr30", "electron_barrier_eV": 0.87, "hole_barrier_eV": 2.04, "interface_energy_J_per_m2": 1.35, "rough_electron_barrier_at_the_opposite_face_eV": 1.0, "k_mesh": [6, 2, 1], "largest_force_eV_per_angstrom": 0.082, "relaxation_settled": true, "thickest_mixed_layer_angstrom": 0.0, "contact_atoms": 57, "contact_atoms_over_3.6_angstrom_from_the_semiconductors": 39, "structure_from_the_learned_potential": {"lattice_angstrom": [[0.0, 5.329, 0.0], [-12.307, 0.0, 0.0], [-4.09, -1.221, 37.539]], "species": ["Zr", "Zr", "Zr", "Ni", "Ni", "Ni", "Ni", "Ni", "Ni", "Zr", "Zr", "Zr", "Zr", "Zr", "Zr", "C", "C", "C", "C", "C", "C", "C", "C", "Si", "Si", "Si", "Si", "Si", "Si", "Si", "Si", "C", "C", "C", "C", "C", "C", "C", "C", "Si", "Si", "Si", "Si", "Si", "Si", "Si", "Si", "C", "C", "C", "C", "C", "C", "C", "C", "Si", "Si", "Si", "Si", "Si", "Si", "Si", "Si", "C", "C", "C", "C", "C", "C", "C", "C", "Si", "Si", "Si", "Si", "Si", "Si", "Si", "Si", "C", "C", "C", "C", "C", "C", "C", "C", "Si", "Si", "Si", "Si", "Si", "Si", "Si", "Si", "C", "C", "C", "C", "C", "C", "C", "C", "Si", "Si", "Si", "Si", "Si", "Si", "Si", "Si", "C", "C", "C", "C", "C", "C", "C", "C", "Si", "Si", "Si", "Si", "Si", "Si", "Si", "Si", "C", "C", "C", "C", "C", "C", "C", "C", "Si", "Si", "Si", "Si", "Si", "Si", "Si", "Si", "C", "C", "C", "C", "C", "C", "C", "C", "Si", "Si", "Si", "Si", "Si", "Si", "Si", "Si", "Ni", "Ni", "Ni", "Zr", "Zr", "Zr", "Zr", "Zr", "Zr", "Ni", "Ni", "Ni", "Ni", "Ni", "Ni", "Zr", "Zr", "Zr", "Zr", "Zr", "Zr", "Ni", "Ni", "Ni", "Ni", "Ni", "Ni", "Zr", "Zr", "Zr", "Zr", "Zr", "Zr", "Ni", "Ni", "Ni", "Ni", "Ni", "Ni", "Zr", "Zr", "Zr"], "cartesian_positions_angstrom": [[-4.645, 4.089, -14.977], [-8.656, 4.08, -14.975], [-0.587, 4.064, -14.957], [-8.744, 1.468, -14.128], [-0.504, 1.454, -14.145], [-4.632, 1.558, -13.858], [-10.774, 5.147, -13.865], [-6.724, 5.226, -13.612], [-2.536, 5.218, -13.628], [-10.775, 2.58, -12.559], [-6.854, 2.441, -12.5], [-2.396, 2.426, -12.502], [-4.62, 4.902, -12.145], [-8.986, 5.286, -12.044], [-0.259, 5.287, -12.047], [-10.771, 0.94, -10.51], [-0.015, 3.587, -10.459], [-9.218, 3.586, -10.458], [-7.666, 0.921, -10.422], [-1.567, 0.92, -10.422], [-6.098, 3.496, -10.398], [-3.133, 3.494, -10.399], [-4.614, 0.783, -10.273], [-0.018, 1.837, -9.806], [-9.216, 1.837, -9.806], [-10.771, 4.466, -9.804], [-7.608, 4.419, -9.78], [-1.625, 4.419, -9.78], [-6.119, 1.724, -9.733], [-3.112, 1.724, -9.731], [-4.615, 4.329, -9.595], [-12.303, 1.79, -7.907], [-9.236, 1.79, -7.908], [-10.769, 4.461, -7.912], [-7.691, 4.443, -7.892], [-1.542, 4.442, -7.891], [-6.156, 1.765, -7.842], [-3.076, 1.765, -7.841], [-4.616, 4.411, -7.763], [-12.308, 0.013, -7.265], [-9.231, 0.013, -7.266], [-10.769, 2.678, -7.262], [-7.696, 2.665, -7.242], [-1.535, 2.664, -7.241], [-6.165, 5.324, -7.204], [-3.067, -0.006, -7.203], [-4.617, 2.63, -7.182], [-9.232, 0.005, -5.367], [-10.77, 2.672, -5.366], [-6.161, 5.324, -5.327], [-7.698, 2.666, -5.352], [-3.072, 5.324, -5.327], [-4.616, 2.649, -5.313], [-0.0, 0.005, -5.367], [-1.535, 2.666, -5.351], [-10.769, 4.446, -4.729], [0.003, 1.78, -4.725], [-7.7, 4.44, -4.717], [-9.235, 1.78, -4.725], [-4.616, 4.435, -4.708], [-6.162, 1.773, -4.708], [-1.531, 4.44, -4.717], [-3.07, 1.773, -4.708], [-10.768, 4.441, -2.831], [0.0, 1.776, -2.831], [-7.692, 4.441, -2.831], [-9.23, 1.776, -2.831], [-4.615, 4.441, -2.831], [-6.153, 1.776, -2.831], [-1.538, 4.441, -2.831], [-3.077, 1.776, -2.831], [0.0, 3.553, -2.204], [-1.538, 0.888, -2.204], [-9.23, 3.553, -2.204], [-10.768, 0.888, -2.204], [-6.153, 3.553, -2.204], [-7.692, 0.888, -2.204], [-3.077, 3.553, -2.204], [-4.615, 0.888, -2.204], [0.0, 3.553, -0.317], [-1.538, 0.888, -0.317], [-9.23, 3.553, -0.317], [-10.768, 0.888, -0.317], [-6.153, 3.553, -0.317], [-7.692, 0.888, -0.317], [-3.077, 3.553, -0.317], [-4.615, 0.888, -0.317], [-9.23, 0.0, 0.314], [-10.768, 2.664, 0.314], [-6.153, 5.329, 0.314], [-7.692, 2.664, 0.314], [-3.077, 5.329, 0.314], [-4.615, 2.664, 0.314], [0.0, 0.0, 0.314], [-1.538, 2.664, 0.314], [-9.23, 0.0, 2.206], [-10.768, 2.664, 2.206], [-6.153, 5.329, 2.206], [-7.692, 2.664, 2.206], [-3.077, 5.329, 2.206], [-4.615, 2.664, 2.206], [0.0, 0.0, 2.206], [-1.538, 2.664, 2.206], [0.0, 3.553, 2.831], [-1.538, 0.888, 2.831], [-9.23, 3.553, 2.831], [-10.768, 0.888, 2.831], [-6.153, 3.553, 2.831], [-7.692, 0.888, 2.831], [-3.077, 3.553, 2.831], [-4.615, 0.888, 2.831], [0.003, 3.55, 4.728], [-1.53, 0.889, 4.728], [-9.233, 3.55, 4.728], [-10.768, 0.885, 4.739], [-6.158, 3.556, 4.715], [-7.7, 0.889, 4.728], [-3.072, 3.556, 4.715], [-4.615, 0.897, 4.713], [-10.768, 4.433, 5.36], [0.006, 1.779, 5.364], [-7.697, 4.439, 5.345], [-9.235, 1.779, 5.364], [-4.615, 4.448, 5.315], [-6.16, 1.78, 5.333], [-1.533, 4.439, 5.345], [-3.07, 1.779, 5.332], [-4.615, 4.45, 7.19], [-6.159, 1.777, 7.224], [-7.698, 4.436, 7.244], [-3.07, 1.777, 7.224], [-1.53, 4.437, 7.244], [-10.768, 4.432, 7.265], [-12.3, 1.785, 7.28], [-9.237, 1.784, 7.281], [-4.615, 2.683, 7.797], [-3.082, 5.32, 7.826], [-6.148, 5.32, 7.826], [-1.544, 2.664, 7.878], [-7.687, 2.663, 7.879], [-12.297, 0.002, 7.872], [-9.238, 0.002, 7.872], [-10.768, 2.672, 7.948], [-3.093, 5.304, 9.704], [-6.142, 5.304, 9.705], [-4.617, 2.709, 9.667], [-12.286, 0.004, 9.775], [-9.252, 0.003, 9.774], [-7.668, 2.658, 9.816], [-1.567, 2.658, 9.816], [-10.77, 2.675, 9.9], [-6.069, 1.744, 10.287], [-3.164, 1.744, 10.286], [-1.507, 4.461, 10.343], [-7.725, 4.461, 10.346], [-0.04, 1.743, 10.477], [-9.191, 1.742, 10.478], [-10.768, 4.499, 10.514], [-4.616, 4.426, 10.477], [-2.778, 0.097, 11.891], [-6.453, 0.098, 11.899], [-4.615, 1.833, 12.196], [-1.963, 2.719, 12.502], [-7.264, 2.722, 12.506], [-10.766, 2.663, 12.579], [-0.204, 0.048, 13.054], [-9.024, 0.051, 13.056], [-4.614, 4.846, 13.538], [-4.615, 2.427, 14.456], [-0.418, 2.56, 14.41], [-8.815, 2.561, 14.415], [-2.492, 0.892, 14.468], [-6.74, 0.896, 14.478], [-10.773, 1.023, 14.871], [-2.523, 3.491, 15.624], [-6.706, 3.497, 15.621], [-10.77, 3.707, 15.62], [-4.601, 0.849, 16.484], [-8.597, 0.827, 16.392], [-0.642, 0.828, 16.394], [-4.608, 3.463, 17.232], [-8.695, 3.47, 17.306], [-0.541, 3.462, 17.303], [-2.579, 1.912, 17.908], [-6.643, 1.919, 17.876], [-10.778, 1.869, 17.677], [-2.586, 4.531, 18.708], [-6.624, 4.547, 18.695], [-10.784, 4.566, 18.642], [-4.626, 1.921, 19.552], [-8.75, 1.884, 19.482], [-0.466, 1.898, 19.507], [-4.642, 4.586, 20.487], [-8.728, 4.517, 20.309], [-0.473, 4.56, 20.396], [-2.553, 3.021, 20.918], [-6.709, 2.957, 20.88], [-10.74, 2.954, 20.864], [-2.541, 0.347, 21.728], [-6.755, 0.262, 21.792], [-10.702, 0.244, 21.783]]}, "structure_relaxed_in_r2scan": {"lattice_angstrom": [[0.0, 5.329, 0.0], [-12.307, 0.0, 0.0], [-4.098, -1.26, 37.517]], "species": ["Zr", "Zr", "Zr", "Ni", "Ni", "Ni", "Ni", "Ni", "Ni", "Zr", "Zr", "Zr", "Zr", "Zr", "Zr", "C", "C", "C", "C", "C", "C", "C", "C", "Si", "Si", "Si", "Si", "Si", "Si", "Si", "Si", "C", "C", "C", "C", "C", "C", "C", "C", "Si", "Si", "Si", "Si", "Si", "Si", "Si", "Si", "C", "C", "C", "C", "C", "C", "C", "C", "Si", "Si", "Si", "Si", "Si", "Si", "Si", "Si", "C", "C", "C", "C", "C", "C", "C", "C", "Si", "Si", "Si", "Si", "Si", "Si", "Si", "Si", "C", "C", "C", "C", "C", "C", "C", "C", "Si", "Si", "Si", "Si", "Si", "Si", "Si", "Si", "C", "C", "C", "C", "C", "C", "C", "C", "Si", "Si", "Si", "Si", "Si", "Si", "Si", "Si", "C", "C", "C", "C", "C", "C", "C", "C", "Si", "Si", "Si", "Si", "Si", "Si", "Si", "Si", "C", "C", "C", "C", "C", "C", "C", "C", "Si", "Si", "Si", "Si", "Si", "Si", "Si", "Si", "C", "C", "C", "C", "C", "C", "C", "C", "Si", "Si", "Si", "Si", "Si", "Si", "Si", "Si", "Ni", "Ni", "Ni", "Zr", "Zr", "Zr", "Zr", "Zr", "Zr", "Ni", "Ni", "Ni", "Ni", "Ni", "Ni", "Zr", "Zr", "Zr", "Zr", "Zr", "Zr", "Ni", "Ni", "Ni", "Ni", "Ni", "Ni", "Zr", "Zr", "Zr", "Zr", "Zr", "Zr", "Ni", "Ni", "Ni", "Ni", "Ni", "Ni", "Zr", "Zr", "Zr"], "cartesian_positions_angstrom": [[-4.626, 4.098, -15.007], [-8.642, 4.112, -14.98], [-0.592, 4.104, -14.973], [-8.726, 1.475, -14.134], [-0.506, 1.472, -14.141], [-4.624, 1.531, -13.918], [-10.77, 5.155, -13.865], [-6.711, 5.195, -13.628], [-2.53, 5.19, -13.638], [-10.776, 2.566, -12.511], [-6.819, 2.376, -12.514], [-2.415, 2.37, -12.512], [-4.613, 4.868, -12.16], [-8.995, 5.267, -12.057], [-0.248, 5.265, -12.059], [-10.77, 0.925, -10.498], [0.002, 3.578, -10.46], [-9.234, 3.579, -10.461], [-7.671, 0.921, -10.424], [-1.562, 0.92, -10.421], [-6.105, 3.507, -10.412], [-3.127, 3.507, -10.412], [-4.616, 0.797, -10.298], [-0.019, 1.826, -9.805], [-9.213, 1.826, -9.806], [-10.77, 4.46, -9.795], [-7.613, 4.423, -9.789], [-1.619, 4.422, -9.788], [-6.12, 1.738, -9.741], [-3.112, 1.737, -9.739], [-4.616, 4.34, -9.621], [-12.303, 1.79, -7.901], [-9.236, 1.79, -7.901], [-10.769, 4.462, -7.9], [-7.69, 4.442, -7.89], [-1.542, 4.443, -7.889], [-6.154, 1.767, -7.846], [-3.077, 1.767, -7.845], [-4.616, 4.414, -7.783], [-12.309, 0.013, -7.265], [-9.229, 0.013, -7.266], [-10.769, 2.677, -7.262], [-7.695, 2.665, -7.248], [-1.536, 2.665, -7.247], [-6.163, 5.326, -7.216], [-3.069, -0.003, -7.216], [-4.616, 2.636, -7.194], [-9.23, 0.006, -5.362], [-10.769, 2.672, -5.36], [-6.159, 5.325, -5.331], [-7.696, 2.667, -5.35], [-3.072, 5.325, -5.331], [-4.615, 2.653, -5.318], [-0.0, 0.006, -5.361], [-1.535, 2.667, -5.35], [-10.769, 4.446, -4.729], [0.002, 1.78, -4.725], [-7.698, 4.441, -4.719], [-9.233, 1.78, -4.726], [-4.615, 4.436, -4.712], [-6.16, 1.774, -4.712], [-1.532, 4.441, -4.719], [-3.071, 1.774, -4.712], [-10.768, 4.441, -2.831], [0.0, 1.776, -2.831], [-7.692, 4.441, -2.831], [-9.23, 1.776, -2.831], [-4.615, 4.441, -2.831], [-6.153, 1.776, -2.831], [-1.538, 4.441, -2.831], [-3.077, 1.776, -2.831], [0.0, 3.553, -2.204], [-1.538, 0.888, -2.204], [-9.23, 3.553, -2.204], [-10.768, 0.888, -2.204], [-6.153, 3.553, -2.204], [-7.692, 0.888, -2.204], [-3.077, 3.553, -2.204], [-4.615, 0.888, -2.204], [0.0, 3.553, -0.317], [-1.538, 0.888, -0.317], [-9.23, 3.553, -0.317], [-10.768, 0.888, -0.317], [-6.153, 3.553, -0.317], [-7.692, 0.888, -0.317], [-3.077, 3.553, -0.317], [-4.615, 0.888, -0.317], [-9.23, 0.0, 0.314], [-10.768, 2.664, 0.314], [-6.153, 5.329, 0.314], [-7.692, 2.664, 0.314], [-3.077, 5.329, 0.314], [-4.615, 2.664, 0.314], [0.0, 0.0, 0.314], [-1.538, 2.664, 0.314], [-9.23, 0.0, 2.206], [-10.768, 2.664, 2.206], [-6.153, 5.329, 2.206], [-7.692, 2.664, 2.206], [-3.077, 5.329, 2.206], [-4.615, 2.664, 2.206], [0.0, 0.0, 2.206], [-1.538, 2.664, 2.206], [0.0, 3.553, 2.831], [-1.538, 0.888, 2.831], [-9.23, 3.553, 2.831], [-10.768, 0.888, 2.831], [-6.153, 3.553, 2.831], [-7.692, 0.888, 2.831], [-3.077, 3.553, 2.831], [-4.615, 0.888, 2.831], [0.004, 3.549, 4.723], [-1.529, 0.886, 4.724], [-9.233, 3.549, 4.723], [-10.768, 0.884, 4.738], [-6.158, 3.553, 4.712], [-7.701, 0.887, 4.724], [-3.072, 3.553, 4.712], [-4.615, 0.893, 4.711], [-10.768, 4.431, 5.362], [0.006, 1.78, 5.367], [-7.698, 4.436, 5.346], [-9.236, 1.78, 5.367], [-4.615, 4.444, 5.318], [-6.161, 1.776, 5.333], [-1.531, 4.436, 5.346], [-3.069, 1.776, 5.333], [-4.615, 4.443, 7.189], [-6.161, 1.771, 7.217], [-7.7, 4.432, 7.238], [-3.069, 1.772, 7.216], [-1.529, 4.432, 7.238], [-10.768, 4.428, 7.26], [-12.301, 1.785, 7.278], [-9.236, 1.785, 7.278], [-4.615, 2.672, 7.796], [-3.078, 5.313, 7.828], [-6.151, 5.313, 7.829], [-1.546, 2.66, 7.888], [-7.684, 2.66, 7.888], [-12.297, 0.001, 7.876], [-9.239, 0.001, 7.875], [-10.768, 2.669, 7.958], [-3.081, 5.288, 9.697], [-6.147, 5.288, 9.699], [-4.616, 2.689, 9.657], [-12.284, 0.001, 9.753], [-9.251, 0.001, 9.752], [-7.661, 2.648, 9.821], [-1.569, 2.648, 9.821], [-10.768, 2.665, 9.916], [-6.068, 1.723, 10.284], [-3.163, 1.723, 10.282], [-1.486, 4.453, 10.376], [-7.743, 4.454, 10.376], [-0.045, 1.729, 10.502], [-9.185, 1.728, 10.501], [-10.766, 4.503, 10.525], [-4.614, 4.404, 10.485], [-2.784, 0.087, 11.93], [-6.454, 0.089, 11.94], [-4.617, 1.869, 12.177], [-1.963, 2.701, 12.512], [-7.276, 2.702, 12.511], [-10.77, 2.689, 12.604], [-0.219, 0.018, 13.095], [-9.016, 0.02, 13.098], [-4.614, 4.91, 13.555], [-4.612, 2.474, 14.444], [-0.44, 2.552, 14.425], [-8.793, 2.558, 14.427], [-2.5, 0.899, 14.532], [-6.727, 0.913, 14.541], [-10.771, 1.05, 14.858], [-2.502, 3.553, 15.614], [-6.726, 3.559, 15.608], [-10.768, 3.689, 15.623], [-4.598, 0.909, 16.469], [-8.639, 0.868, 16.409], [-0.604, 0.868, 16.416], [-4.608, 3.511, 17.2], [-8.702, 3.521, 17.313], [-0.532, 3.512, 17.308], [-2.577, 1.945, 17.88], [-6.642, 1.948, 17.85], [-10.777, 1.91, 17.735], [-2.602, 4.548, 18.694], [-6.61, 4.564, 18.682], [-10.785, 4.574, 18.66], [-4.618, 1.92, 19.514], [-8.733, 1.888, 19.47], [-0.491, 1.902, 19.5], [-4.633, 4.577, 20.446], [-8.72, 4.52, 20.295], [-0.491, 4.558, 20.378], [-2.558, 2.983, 20.902], [-6.691, 2.931, 20.842], [-10.749, 2.928, 20.832], [-2.551, 0.309, 21.719], [-6.734, 0.23, 21.775], [-10.712, 0.221, 21.767]]}}, {"contact_face": "(010)", "contact_strains_percent": [6.9, 4.6], "area_angstrom2": 73.8, "formula": "C72Ni30Si82Zr30", "electron_barrier_eV": 0.6, "hole_barrier_eV": 2.3, "interface_energy_J_per_m2": 1.25, "rough_electron_barrier_at_the_opposite_face_eV": 1.35, "k_mesh": [4, 4, 1], "largest_force_eV_per_angstrom": 0.057, "relaxation_settled": true, "thickest_mixed_layer_angstrom": 1.4, "contact_atoms": 60, "contact_atoms_over_3.6_angstrom_from_the_semiconductors": 35, "structure_from_the_learned_potential": {"lattice_angstrom": [[-1.538, 7.993, 0.0], [-9.23, 0.0, 0.0], [2.786, 1.628, 35.965]], "species": ["Ni", "Ni", "Ni", "Ni", "Ni", "Zr", "Zr", "Zr", "Zr", "Zr", "Zr", "Zr", "Zr", "Zr", "Zr", "Si", "Ni", "Ni", "Ni", "Ni", "Ni", "Ni", "Si", "Si", "Si", "Si", "Si", "Si", "Si", "Si", "C", "C", "C", "C", "C", "C", "C", "C", "C", "Si", "Si", "Si", "Si", "Si", "Si", "Si", "Si", "Si", "C", "C", "C", "C", "C", "C", "C", "C", "C", "Si", "Si", "Si", "Si", "Si", "Si", "Si", "Si", "Si", "C", "C", "C", "C", "C", "C", "C", "C", "C", "Si", "Si", "Si", "Si", "Si", "Si", "Si", "Si", "Si", "C", "C", "C", "C", "C", "C", "C", "C", "C", "Si", "Si", "Si", "Si", "Si", "Si", "Si", "Si", "Si", "C", "C", "C", "C", "C", "C", "C", "C", "C", "Si", "Si", "Si", "Si", "Si", "Si", "Si", "Si", "Si", "C", "C", "C", "C", "C", "C", "C", "C", "C", "Si", "Si", "Si", "Si", "Si", "Si", "Si", "Si", "Si", "C", "C", "C", "C", "C", "C", "C", "C", "C", "Si", "Si", "Si", "Si", "Si", "Si", "Si", "Si", "Si", "C", "C", "C", "C", "C", "C", "C", "C", "C", "Si", "Si", "Si", "Si", "Si", "Si", "Si", "Si", "Si", "Ni", "Ni", "Ni", "Zr", "Zr", "Zr", "Zr", "Zr", "Si", "Ni", "Zr", "Zr", "Zr", "Zr", "Zr", "Ni", "Ni", "Ni", "Ni", "Ni", "Ni", "Ni", "Ni", "Ni", "Ni", "Zr", "Zr", "Zr", "Zr", "Zr", "Zr", "Zr", "Zr", "Zr", "Zr", "Ni", "Ni", "Ni", "Ni", "Ni"], "cartesian_positions_angstrom": [[-3.393, 4.904, -14.644], [-8.643, 3.353, -14.655], [-0.571, 0.152, -14.549], [-4.614, 1.783, -14.55], [-7.368, 6.654, -14.528], [-9.945, 5.794, -14.134], [-2.004, 2.419, -14.055], [-7.227, 1.082, -13.99], [-6.037, 4.248, -13.903], [-4.751, 7.274, -13.857], [-2.934, 4.804, -12.153], [-8.958, 3.467, -12.053], [-4.649, 1.763, -11.988], [-0.337, 0.135, -11.936], [-7.665, 6.638, -11.914], [-5.239, 5.659, -11.208], [-6.431, 3.772, -11.219], [-1.98, 2.293, -11.128], [-7.312, 1.374, -11.102], [-4.471, 7.84, -11.094], [-10.034, 5.81, -10.954], [-4.222, 3.994, -9.855], [-2.926, 6.669, -9.81], [-9.238, 1.914, -9.793], [-8.045, 4.527, -9.792], [-9.151, 7.489, -9.763], [-6.31, 7.439, -9.752], [-1.744, 4.164, -9.73], [-5.855, 2.238, -9.607], [-3.374, 1.7, -9.58], [-7.737, 4.483, -7.926], [-3.046, 7.027, -7.917], [-6.161, 7.134, -7.896], [-9.216, 7.181, -7.887], [-9.242, 1.785, -7.889], [-4.594, 4.4, -7.874], [-1.542, 4.393, -7.847], [-6.143, 1.844, -7.795], [-3.082, 1.725, -7.756], [-6.13, 5.312, -7.34], [-9.257, 5.366, -7.271], [-0.011, 0.004, -7.268], [-3.096, 5.27, -7.237], [-7.716, 2.698, -7.245], [-4.589, 7.935, -7.241], [-6.147, 0.047, -7.219], [-1.54, 2.638, -7.203], [-4.598, 2.7, -7.15], [-7.689, 8.005, -5.34], [-7.704, 2.678, -5.354], [-9.24, 5.346, -5.37], [-4.605, 7.968, -5.349], [-4.61, 2.661, -5.288], [-6.158, 5.327, -5.394], [-0.008, 0.002, -5.366], [-1.538, 2.658, -5.327], [-3.073, 5.32, -5.338], [-9.233, 7.114, -4.724], [-9.231, 1.776, -4.715], [-1.538, 4.442, -4.717], [-6.153, 7.093, -4.727], [-6.158, 1.786, -4.708], [-7.695, 4.456, -4.734], [-3.071, 7.091, -4.716], [-3.074, 1.761, -4.707], [-4.619, 4.447, -4.717], [-9.23, 7.105, -2.831], [-9.23, 1.776, -2.831], [-1.538, 4.441, -2.831], [-6.153, 7.105, -2.831], [-6.153, 1.776, -2.831], [-7.692, 4.441, -2.831], [-3.077, 7.105, -2.831], [-3.077, 1.776, -2.831], [-4.615, 4.441, -2.831], [-1.538, 6.217, -2.204], [-1.538, 0.888, -2.204], [-3.077, 3.553, -2.204], [-7.692, 6.217, -2.204], [-7.692, 0.888, -2.204], [-9.23, 3.553, -2.204], [-4.615, 6.217, -2.204], [-4.615, 0.888, -2.204], [-6.153, 3.553, -2.204], [-1.538, 6.217, -0.317], [-1.538, 0.888, -0.317], [-3.077, 3.553, -0.317], [-7.692, 6.217, -0.317], [-7.692, 0.888, -0.317], [-9.23, 3.553, -0.317], [-4.615, 6.217, -0.317], [-4.615, 0.888, -0.317], [-6.153, 3.553, -0.317], [-7.692, 7.993, 0.314], [-7.692, 2.664, 0.314], [-9.23, 5.329, 0.314], [-4.615, 7.993, 0.314], [-4.615, 2.664, 0.314], [-6.153, 5.329, 0.314], [0.0, 0.0, 0.314], [-1.538, 2.664, 0.314], [-3.077, 5.329, 0.314], [-7.692, 7.993, 2.206], [-7.692, 2.664, 2.206], [-9.23, 5.329, 2.206], [-4.615, 7.993, 2.206], [-4.615, 2.664, 2.206], [-6.153, 5.329, 2.206], [0.0, 0.0, 2.206], [-1.538, 2.664, 2.206], [-3.077, 5.329, 2.206], [-1.538, 6.217, 2.831], [-1.538, 0.888, 2.831], [-3.077, 3.553, 2.831], [-7.692, 6.217, 2.831], [-7.692, 0.888, 2.831], [-9.23, 3.553, 2.831], [-4.615, 6.217, 2.831], [-4.615, 0.888, 2.831], [-6.153, 3.553, 2.831], [-1.534, 6.219, 4.728], [-1.538, 0.888, 4.722], [-3.073, 3.558, 4.721], [-7.698, 6.218, 4.727], [-7.691, 0.885, 4.731], [-9.232, 3.551, 4.726], [-4.614, 6.219, 4.728], [-4.616, 0.891, 4.719], [-6.155, 3.552, 4.728], [-9.232, 7.106, 5.364], [-9.231, 1.772, 5.344], [-1.535, 4.444, 5.348], [-6.16, 7.109, 5.335], [-6.151, 1.773, 5.347], [-7.698, 4.442, 5.344], [-3.07, 7.107, 5.344], [-3.078, 1.782, 5.334], [-4.612, 4.439, 5.339], [-6.162, 7.109, 7.225], [-3.078, 1.784, 7.225], [-9.232, 1.772, 7.238], [-4.61, 4.437, 7.236], [-7.698, 4.44, 7.241], [-3.066, 7.11, 7.246], [-6.146, 1.77, 7.248], [-1.535, 4.447, 7.253], [-9.237, 7.108, 7.288], [-4.619, 7.998, 7.813], [-6.15, 5.33, 7.821], [-1.536, 2.663, 7.849], [-7.691, 2.654, 7.847], [-3.079, 5.333, 7.857], [-4.613, 2.662, 7.868], [-9.229, 5.326, 7.895], [-7.69, 7.994, 7.889], [-9.235, 0.019, 7.909], [-4.625, 7.995, 9.675], [-6.143, 5.322, 9.695], [-1.531, 2.665, 9.724], [-7.679, 2.651, 9.729], [-3.091, 5.344, 9.775], [-4.606, 2.651, 9.796], [-9.231, 5.315, 9.832], [-7.691, 7.988, 9.82], [-9.242, 0.05, 9.855], [-7.635, 4.406, 10.334], [-6.124, 7.091, 10.336], [-3.053, 1.744, 10.352], [-3.119, 7.127, 10.351], [-4.622, 4.44, 10.361], [-1.588, 4.424, 10.386], [-6.164, 1.791, 10.441], [-9.243, 7.116, 10.448], [-9.218, 1.888, 10.495], [-4.674, 7.964, 11.973], [-6.027, 5.438, 11.976], [-1.832, 2.777, 12.009], [-9.172, 5.163, 12.465], [-0.227, 0.034, 12.566], [-4.539, 2.642, 12.561], [-3.195, 5.414, 12.585], [-7.557, 7.889, 12.593], [-7.057, 3.509, 12.702], [-8.92, 2.384, 13.026], [-3.067, 0.186, 14.568], [-5.915, 5.125, 14.636], [-1.757, 3.276, 14.626], [-7.06, 1.811, 14.876], [-9.85, 6.568, 15.017], [-8.417, 4.184, 15.007], [-0.435, 0.946, 15.194], [-3.252, 5.769, 15.21], [-4.402, 2.631, 15.222], [-7.227, 7.453, 15.26], [-7.663, 0.233, 16.848], [-2.407, 1.815, 16.714], [-6.442, 3.496, 16.709], [-1.257, 4.803, 16.754], [-5.223, 6.606, 16.725], [-4.984, 0.984, 17.285], [-9.065, 2.593, 17.322], [-3.848, 4.198, 17.242], [-7.81, 5.758, 17.328], [-2.676, 7.432, 17.312], [-7.686, 0.2, 19.396], [-2.424, 1.818, 19.386], [-6.431, 3.365, 19.322], [-1.267, 4.989, 19.352], [-5.166, 6.601, 19.371], [-5.01, 1.07, 19.901], [-9.078, 2.501, 19.946], [-3.821, 4.23, 19.929], [-7.851, 5.741, 19.897], [-2.604, 7.433, 19.957]]}, "structure_relaxed_in_r2scan": {"lattice_angstrom": [[-1.538, 7.993, 0.0], [-9.23, 0.0, 0.0], [2.801, 1.654, 35.913]], "species": ["Ni", "Ni", "Ni", "Ni", "Ni", "Zr", "Zr", "Zr", "Zr", "Zr", "Zr", "Zr", "Zr", "Zr", "Zr", "Si", "Ni", "Ni", "Ni", "Ni", "Ni", "Ni", "Si", "Si", "Si", "Si", "Si", "Si", "Si", "Si", "C", "C", "C", "C", "C", "C", "C", "C", "C", "Si", "Si", "Si", "Si", "Si", "Si", "Si", "Si", "Si", "C", "C", "C", "C", "C", "C", "C", "C", "C", "Si", "Si", "Si", "Si", "Si", "Si", "Si", "Si", "Si", "C", "C", "C", "C", "C", "C", "C", "C", "C", "Si", "Si", "Si", "Si", "Si", "Si", "Si", "Si", "Si", "C", "C", "C", "C", "C", "C", "C", "C", "C", "Si", "Si", "Si", "Si", "Si", "Si", "Si", "Si", "Si", "C", "C", "C", "C", "C", "C", "C", "C", "C", "Si", "Si", "Si", "Si", "Si", "Si", "Si", "Si", "Si", "C", "C", "C", "C", "C", "C", "C", "C", "C", "Si", "Si", "Si", "Si", "Si", "Si", "Si", "Si", "Si", "C", "C", "C", "C", "C", "C", "C", "C", "C", "Si", "Si", "Si", "Si", "Si", "Si", "Si", "Si", "Si", "C", "C", "C", "C", "C", "C", "C", "C", "C", "Si", "Si", "Si", "Si", "Si", "Si", "Si", "Si", "Si", "Ni", "Ni", "Ni", "Zr", "Zr", "Zr", "Zr", "Zr", "Si", "Ni", "Zr", "Zr", "Zr", "Zr", "Zr", "Ni", "Ni", "Ni", "Ni", "Ni", "Ni", "Ni", "Ni", "Ni", "Ni", "Zr", "Zr", "Zr", "Zr", "Zr", "Zr", "Zr", "Zr", "Zr", "Zr", "Ni", "Ni", "Ni", "Ni", "Ni"], "cartesian_positions_angstrom": [[-3.408, 4.895, -14.669], [-8.622, 3.374, -14.668], [-0.572, 0.126, -14.549], [-4.598, 1.794, -14.532], [-7.362, 6.591, -14.563], [-9.942, 5.789, -14.125], [-1.983, 2.413, -13.979], [-7.216, 1.042, -13.929], [-6.013, 4.24, -13.87], [-4.767, 7.276, -13.861], [-2.912, 4.791, -12.146], [-8.927, 3.458, -12.05], [-4.625, 1.771, -11.961], [-0.31, 0.136, -11.874], [-7.643, 6.602, -11.886], [-5.223, 5.669, -11.225], [-6.445, 3.791, -11.194], [-1.952, 2.252, -11.129], [-7.264, 1.395, -11.088], [-4.472, 7.842, -11.087], [-10.041, 5.785, -10.912], [-4.218, 4.085, -9.846], [-2.999, 6.599, -9.81], [-9.23, 1.912, -9.789], [-8.092, 4.547, -9.793], [-9.152, 7.468, -9.774], [-6.279, 7.431, -9.754], [-1.748, 4.138, -9.737], [-5.798, 2.281, -9.597], [-3.348, 1.719, -9.577], [-7.746, 4.484, -7.933], [-3.056, 7.022, -7.924], [-6.167, 7.141, -7.894], [-9.215, 7.179, -7.898], [-9.24, 1.79, -7.892], [-4.602, 4.402, -7.846], [-1.548, 4.39, -7.857], [-6.136, 1.847, -7.807], [-3.084, 1.731, -7.754], [-6.143, 5.319, -7.337], [-9.262, 5.365, -7.276], [-0.012, 0.001, -7.287], [-3.096, 5.274, -7.234], [-7.712, 2.7, -7.253], [-4.593, 7.937, -7.243], [-6.152, 0.048, -7.225], [-1.536, 2.643, -7.205], [-4.603, 2.696, -7.144], [-7.69, 8.007, -5.34], [-7.7, 2.679, -5.354], [-9.241, 5.346, -5.369], [-4.604, 7.968, -5.345], [-4.608, 2.661, -5.282], [-6.162, 5.33, -5.39], [-0.009, 0.004, -5.372], [-1.536, 2.658, -5.325], [-3.07, 5.321, -5.334], [-9.236, 7.114, -4.731], [-9.23, 1.776, -4.722], [-1.539, 4.442, -4.72], [-6.154, 7.096, -4.73], [-6.157, 1.786, -4.712], [-7.696, 4.456, -4.738], [-3.07, 7.093, -4.72], [-3.072, 1.761, -4.71], [-4.619, 4.448, -4.72], [-9.23, 7.105, -2.831], [-9.23, 1.776, -2.831], [-1.538, 4.441, -2.831], [-6.153, 7.105, -2.831], [-6.153, 1.776, -2.831], [-7.692, 4.441, -2.831], [-3.077, 7.105, -2.831], [-3.077, 1.776, -2.831], [-4.615, 4.441, -2.831], [-1.538, 6.217, -2.204], [-1.538, 0.888, -2.204], [-3.077, 3.553, -2.204], [-7.692, 6.217, -2.204], [-7.692, 0.888, -2.204], [-9.23, 3.553, -2.204], [-4.615, 6.217, -2.204], [-4.615, 0.888, -2.204], [-6.153, 3.553, -2.204], [-1.538, 6.217, -0.317], [-1.538, 0.888, -0.317], [-3.077, 3.553, -0.317], [-7.692, 6.217, -0.317], [-7.692, 0.888, -0.317], [-9.23, 3.553, -0.317], [-4.615, 6.217, -0.317], [-4.615, 0.888, -0.317], [-6.153, 3.553, -0.317], [-7.692, 7.993, 0.314], [-7.692, 2.664, 0.314], [-9.23, 5.329, 0.314], [-4.615, 7.993, 0.314], [-4.615, 2.664, 0.314], [-6.153, 5.329, 0.314], [0.0, 0.0, 0.314], [-1.538, 2.664, 0.314], [-3.077, 5.329, 0.314], [-7.692, 7.993, 2.206], [-7.692, 2.664, 2.206], [-9.23, 5.329, 2.206], [-4.615, 7.993, 2.206], [-4.615, 2.664, 2.206], [-6.153, 5.329, 2.206], [0.0, 0.0, 2.206], [-1.538, 2.664, 2.206], [-3.077, 5.329, 2.206], [-1.538, 6.217, 2.831], [-1.538, 0.888, 2.831], [-3.077, 3.553, 2.831], [-7.692, 6.217, 2.831], [-7.692, 0.888, 2.831], [-9.23, 3.553, 2.831], [-4.615, 6.217, 2.831], [-4.615, 0.888, 2.831], [-6.153, 3.553, 2.831], [-1.537, 6.216, 4.726], [-1.54, 0.887, 4.721], [-3.075, 3.554, 4.72], [-7.7, 6.216, 4.725], [-7.693, 0.882, 4.729], [-9.234, 3.548, 4.723], [-4.616, 6.217, 4.724], [-4.617, 0.889, 4.716], [-6.158, 3.55, 4.724], [-9.236, 7.102, 5.367], [-9.232, 1.77, 5.347], [-1.537, 4.441, 5.351], [-6.161, 7.106, 5.335], [-6.154, 1.771, 5.347], [-7.702, 4.438, 5.345], [-3.072, 7.106, 5.346], [-3.08, 1.779, 5.338], [-4.616, 4.436, 5.338], [-6.165, 7.105, 7.221], [-3.083, 1.781, 7.226], [-9.233, 1.771, 7.236], [-4.616, 4.432, 7.227], [-7.705, 4.435, 7.236], [-3.07, 7.108, 7.241], [-6.152, 1.766, 7.241], [-1.54, 4.441, 7.254], [-9.242, 7.099, 7.289], [-4.622, 7.994, 7.818], [-6.158, 5.324, 7.819], [-1.538, 2.657, 7.858], [-7.692, 2.652, 7.863], [-3.088, 5.33, 7.855], [-4.622, 2.659, 7.872], [-9.233, 5.313, 7.912], [-7.695, 7.989, 7.888], [-9.238, 0.019, 7.917], [-4.63, 7.991, 9.68], [-6.155, 5.32, 9.687], [-1.534, 2.659, 9.732], [-7.674, 2.654, 9.735], [-3.107, 5.345, 9.754], [-4.624, 2.654, 9.788], [-9.237, 5.294, 9.854], [-7.702, 7.979, 9.801], [-9.245, 0.052, 9.854], [-7.621, 4.397, 10.378], [-6.139, 7.089, 10.343], [-3.068, 1.75, 10.353], [-3.114, 7.119, 10.363], [-4.637, 4.445, 10.377], [-1.62, 4.422, 10.399], [-6.172, 1.773, 10.455], [-9.248, 7.108, 10.455], [-9.202, 1.892, 10.522], [-4.681, 8.001, 11.961], [-6.002, 5.526, 12.045], [-1.851, 2.76, 12.029], [-9.24, 5.188, 12.458], [-0.179, -0.004, 12.56], [-4.575, 2.668, 12.566], [-3.216, 5.412, 12.587], [-7.614, 7.915, 12.605], [-7.069, 3.619, 12.746], [-8.876, 2.372, 12.946], [-3.041, 0.203, 14.531], [-5.901, 5.152, 14.699], [-1.721, 3.269, 14.593], [-7.047, 1.836, 14.85], [-9.792, 6.582, 15.031], [-8.418, 4.152, 14.986], [-0.412, 0.941, 15.202], [-3.217, 5.769, 15.219], [-4.376, 2.648, 15.229], [-7.181, 7.489, 15.303], [-7.637, 0.276, 16.837], [-2.383, 1.816, 16.676], [-6.442, 3.482, 16.714], [-1.209, 4.792, 16.711], [-5.18, 6.66, 16.694], [-4.953, 1.01, 17.274], [-9.049, 2.616, 17.303], [-3.818, 4.213, 17.234], [-7.8, 5.749, 17.357], [-2.638, 7.458, 17.279], [-7.67, 0.224, 19.376], [-2.405, 1.838, 19.378], [-6.39, 3.36, 19.337], [-1.273, 4.989, 19.317], [-5.13, 6.608, 19.318], [-4.982, 1.082, 19.91], [-9.056, 2.551, 19.952], [-3.798, 4.227, 19.944], [-7.843, 5.72, 19.905], [-2.59, 7.432, 19.93]]}}], "notes_on_the_results": {"notes": ["the search could add or remove atoms at the chemical potentials given, as if from a reservoir, and the interface energy includes what that gained; had the two crystals been their only source, with pure elements left over, the same cells would give 1.54 J/m², or less if those elements reacted in turn"]}, "run_times": ["structure search with the learned potential PET-MAD, 8 runs (165 to 214 atoms): 663 to 1,392 s each on 16 vCPUs (AMD EPYC, Intel Xeon).", "r²SCAN relaxation in our DFT code, 4 runs (165 to 214 atoms): 157 to 469 s each on 16 vCPUs (AMD EPYC, Intel Xeon).", "r²SCAN single point in our DFT code (165 atoms): 2,284 s on 16 vCPUs (Intel Xeon).", "r²SCAN single point in our DFT code, 3 runs (174 to 214 atoms): 193 to 260 s each on 16 vCPUs (AMD EPYC, Intel Xeon)."]}